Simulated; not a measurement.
{"formula": "Rb2OsBr4Cl2", "space_group": "C2/m", "property": "orbital make-up of the electronic states", "method": {"name": "r²SCAN+rVV10, with Löwdin's projections of the states", "program": "our DFT code", "known_error": "In our tests on 61 crystals, our DFT code and VASP agreed within 0.05 eV on a centre and 1 point on a share nine times in ten, but another choice of orbitals often changes a share by 10 to 60% of itself, and typically moves a centre by 0.1 eV, or by 0.3 for an early metal's d and 0.7 for a metal's p."}, "notes": ["Our DFT code projects the states on free atoms' orbitals, made orthogonal by Löwdin's method, and our own script averages over energy, so counts and shares are approximate.", "A shell's centre is the mean energy of the middle 80% of its filled states, over all its element's atoms, and its marks are the means around their 10% and 90% points. Its count includes its share of the bonds, so a formally empty shell has one too.", "Energies are from the valence-band top, and states are counted down to −12 eV, or −17 for Rb 4p, Br 4p and Cl 3p. A shell may have gaps between its marks, so its centre is a mean and needn't be a level. Weight in a distant band can pull a mark far out, and the centre too.", "The shares of the highest filled and the lowest empty state are means over any states that are degenerate with them. Those within 0.3 eV can differ, since a flatter band nearby can outweigh that state.", "The rest of the states lies in shells that aren't named, such as most elements' outer s, or in no orbital, as between the atoms. Most metals' empty p shells aren't projected on, so their neighbours' counts and shares take in part of that weight.", "These states are calculated without spin–orbit coupling, which would split Br 4p, Os 5d and Rb 4p.", "The remaining notes are on the crystal's structure and ground state.", "Without a U, the gap in r²SCAN+rVV10 of a compound with moments on an open d shell can be several times too narrow.", "The magnetic orders were compared without spin–orbit coupling, which is strong on Os, and can change which is lowest.", "r²SCAN+rVV10 can choose the wrong magnetic order, or give one to a crystal that really has none."], "caution": "The crystal's structure or ground state is in some doubt; see the notes after the results.", "values": {"filled_shells": {"Rb 4p": {"electrons_per_atom": 6.0, "centre_eV": -10.4, "lower_mark_eV": -10.5, "upper_mark_eV": -10.4}, "Os 5d": {"electrons_per_atom": 6.2, "centre_eV": -3.36, "lower_mark_eV": -5.3, "upper_mark_eV": -0.4}, "Br 4p": {"electrons_per_atom": 5.4, "centre_eV": -2.63, "lower_mark_eV": -4.7, "upper_mark_eV": -1.3}, "Cl 3p": {"electrons_per_atom": 5.4, "centre_eV": -3.51, "lower_mark_eV": -5.6, "upper_mark_eV": -1.6}}, "shares_within_0.3_eV_of_the_valence_band_top_percent": {"Os 5d": 61, "Br 4p": 35, "Cl 3p": 2, "the rest": 2}, "shares_within_0.3_eV_of_the_conduction_band_bottom_percent": {"Os 5d": 70, "Cl 3p": 16, "Br 4p": 11, "the rest": 3}, "shares_of_the_highest_filled_state_percent": {"Os 5d": 60, "Br 4p": 36, "Cl 3p": 2, "the rest": 2}, "shares_of_the_lowest_empty_state_percent": {"Os 5d": 71, "Cl 3p": 16, "Br 4p": 8, "the rest": 5}}, "structure": {"cell": {"a": 12.26, "b": 7.265, "c": 6.121, "beta": 101.01}, "sites": [["Rb", "4i", 0.3522, 0, 0.2248], ["Os", "2a", 0, 0, 0], ["Br", "8j", 0.1049, 0.245, 0.2455], ["Cl", "4i", 0.1356, 0, 0.7874]], "relaxed_in": "r²SCAN+rVV10", "starting_structure": "a calculated one from the Alexandria database"}, "ground_state": {"method": "r²SCAN+rVV10", "program": "our DFT code", "energy_above_hull_meV_per_atom": 31, "magnetic_order": "antiferromagnetic"}, "notes_on_the_results": {"notes": ["The highest energy at which Rb 4p holds most of the states is −10.29 eV, and the next band begins 4.05 eV above that.", "The remaining notes are on the crystal's structure and ground state.", "By the formula's charges, its Os has four 5d electrons, and in an octahedron spin–orbit coupling usually leaves such an ion with no moment (J = 0). So the real crystal may well have no moments on Os, and no order of them. In our tests K₂OsBr₆ and Ba₂YIrO₆ kept their moments even with the coupling, though both are really non-magnetic (Warzanowski et al., doi:10.1103/PhysRevB.108.125120, 2023; and Hammerath et al., arXiv:1707.06027, 2017)."]}, "run_times": {"this_property": ["Our DFT code, r²SCAN+rVV10 single point with density of states (18 atoms, 5×5×5 k-mesh, 9×9×9 k-mesh for the density of states, spin-polarised): 3.0 min on 16 vCPUs (Intel Xeon)."]}}